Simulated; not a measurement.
{"formula": "DyPtSn", "space_group": "P-62m", "property": "Bader charges", "method": {"name": "r²SCAN, with Bader's analysis of the density", "program": "our DFT code", "known_error": "In our tests on ten compounds of lanthanides with 4f in the core, our DFT code's charge on the lanthanide was 0.03 to 0.08 e higher than VASP's, and no other element's differed by more."}, "notes": ["Sites are numbered by element in the order of the structure's list, and are given only where an element's atoms differ by 0.05 e or more.", "A Bader charge is not an oxidation state: in a salt it's usually smaller, and in an alloy it also counts how the atoms share the space.", "Our own script averages the atoms' charges, and gives any maximum of the density on a bond between two like atoms of a non-metal or metalloid to those atoms.", "Electrons between the atoms, as in an electride, count as an atom's unless the density has a maximum there.", "The values leave out spin–orbit coupling.", "The remaining notes are on the crystal's structure and ground state.", "Dy is calculated as trivalent, with its 4f electrons held in the core, so their moment and levels are left out. Its PAW file is pslibrary's, regenerated with an added f projector that was set by agreement with VASP.", "The ground state's values with spin–orbit coupling are our DFT code's without it, plus the changes that VASP finds in r²SCAN, since our DFT code can't add it with our PAW files that hold 4f electrons in the core."], "caution": "The crystal's structure or ground state is in some doubt; see the notes after the results.", "values": {"mean_charges_e": {"Dy": 1.65, "Pt": -1.72, "Sn": 0.07}, "charges_of_unlike_sites_e": {"Pt1": -1.57, "Pt2": -1.8}, "mean_basin_volumes_Å3": {"Dy": 16.3, "Pt": 26.2, "Sn": 21.9}}, "structure": {"cell": {"a": 7.467, "c": 4.005}, "sites": [["Dy", "3f", 0.4059, 0, 0], ["Pt", "1a", 0, 0, 0], ["Pt", "2d", "1/3", "2/3", 0.5], ["Sn", "3g", 0.7415, 0, 0.5]], "relaxed_in": "r²SCAN", "starting_structure": "a calculated one from the Materials Project"}, "ground_state": {"method": "r²SCAN", "program": "our DFT code", "energy_above_hull_meV_per_atom": 0, "magnetic_order_without_4f_moments": "none"}, "notes_on_the_results": {"notes": ["The remaining notes are on the crystal's structure and ground state.", "Learned potentials relaxed some other structures of this formula and put them higher, and DFT didn't calculate them, so one may still be lower."]}, "run_times": {"this_property": ["Our DFT code, r²SCAN single point with Bader charges (9 atoms, 588 k-points): 42 s on 4 vCPUs (AMD EPYC)."]}}